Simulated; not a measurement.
{"formula": "Zr3PdZn2", "space_group": "P4/mmm", "property": "relaxed structure and formation energy", "method": {"name": "r²SCAN", "program": "dft", "known_error": "On alloys and other crystals with few anions or none in our tests, it missed measured formation enthalpies by 0.05 eV per atom and volumes by 1.5% on average. Its competing phases and elements may have used any of our builds. Put on one zero, their energies agreed within 0.13 meV per atom in nine of ten, but about one magnetic run in fifty ended in another state."}, "notes": ["The hull is built from a list of measured and predicted phases of these elements, in the same method. Most of those were relaxed by a learned potential and then loosely by DFT, which in a few left the potential's cell as it was.", "In our tests the cohesive energies of 22 transition metals missed by 0.4 eV per atom on average, and a compound carries its elements' errors in proportion.", "The states at the Fermi level are averaged over about 0.1 eV.", "A label such as Zr1 counts that element's sites, in the structure's order.", "The formation energy is relative to ω-Zr (lower in r²SCAN than its usual form), fcc Pd (ferromagnetic in r²SCAN, unlike the real metal; the moments lower that metal by about 10 meV per Pd atom) and hcp Zn.", "Our list of phases has no other structure of this formula, so none was compared."], "caution": "Some of these results are doubtful; see the notes after them.", "values": {"formation_energy_eV_per_atom": -0.397, "energy_above_hull_meV_per_atom": 44, "cohesive_energy_eV_per_atom": 4.42, "band_gap_eV": 0.0, "states_at_fermi_level_per_eV_per_atom": 0.64, "unenhanced_sommerfeld_coefficient_mJ_per_K2_per_mol_of_atoms": 1.51, "density_g_per_cm3": 7.67, "volume_Å3_per_atom": 18.42, "magnetic_order": "antiferromagnetic", "kind_of_order_is_decided_in_this_method": false, "net_moment_μB_per_formula_unit": 0.0, "dimensions_of_bonding": 3, "is_polar": false, "nearest_neighbours_Å": {"Zr–Zn": 2.88, "Zr–Pd": 2.89}, "neighbours": {"Zr1": "8 Zn at 2.88 Å and 6 Zr (2 at 3.30 and 4 at 3.34 Å)", "Zr2": "4 Zn at 2.88 Å, 4 Pd at 2.89 Å and 6 Zr (1 at 3.30 and 5 at 3.34 Å)", "Pd": "8 Zr at 2.89 Å, 2 Zn at 3.32 Å and 4 Pd at 3.34 Å", "Zn": "8 Zr at 2.88 Å, 5 Zn (1 at 3.29 and 4 at 3.34 Å) and 1 Pd at 3.32 Å"}, "lowest_mixture_of_other_formulas": [{"formula": "ZrZn", "space_group": "Pm-3m", "share_of_atoms": 0.667, "formation_energy_eV_per_atom": -0.322, "structure_is_from": "the Materials Project"}, {"formula": "ZrPd", "space_group": "Cmcm", "share_of_atoms": 0.333, "formation_energy_eV_per_atom": -0.68, "structure_is_from": "the Materials Project"}], "energy_above_that_mixture_meV_per_atom": 44}, "structure": {"cell": {"a": 3.336, "c": 9.93}, "sites": [["Zr", "1a", 0, 0, 0], ["Zr", "2g", 0, 0, 0.3319], ["Pd", "1d", 0.5, 0.5, 0.5], ["Zn", "2h", 0.5, 0.5, 0.1655]], "relaxed_in": "r²SCAN", "before_relaxation": {"source": "a calculated one from the Alexandria database", "space_group": "P4/mmm", "cell": {"a": 3.35, "c": 10.007}, "sites": [["Zr", "1a", 0, 0, 0], ["Zr", "2g", 0, 0, 0.3314], ["Pd", "1d", 0.5, 0.5, 0.5], ["Zn", "2h", 0.5, 0.5, 0.1654]]}}, "notes_on_the_results": {"notes": ["DFT reaches this structure both by itself and after a learned potential has taken the relaxation's first steps. No distortion of lower symmetry was looked for, except any that an order of spins or orbitals brings, so the crystal may be unstable against one.", "The magnetic order is undecided, since the lowest states are too close to rank with confidence. DFT often gives a metal weak moments that the real one lacks, so this one's may not be real."]}, "run_times": {"relaxation_and_ground_state": ["The learned potential PET-MAD, first guess at the structure, which DFT may not use (6 atoms): 13 s on 4 vCPUs (AMD EPYC).", "r²SCAN single point, 17 runs: from 6 s (6 atoms, 100 k-points, spin-polarised) to 50 s (12 atoms, 144 k-points, spin-polarised, light settings) on 4 vCPUs (AMD EPYC), summing to 6.0 min.", "r²SCAN single point (12 atoms, 486 k-points, spin-polarised): 25 s on 16 vCPUs (AMD EPYC).", "r²SCAN relaxation, 2 runs (6 atoms, 324 k-points, spin-polarised): 9 s (2 steps) and 19 s (8 steps) on 16 vCPUs (AMD EPYC).", "r²SCAN relaxation (6 atoms, 128 k-points, spin-polarised, 4 steps): 11 s on 4 vCPUs (AMD EPYC).", "r²SCAN single point with band energies (12 atoms, 486 k-points, bands at 182 k-points, spin-polarised): 46 s on 16 vCPUs (AMD EPYC).", "Together these used 52 vCPU-minutes."]}}